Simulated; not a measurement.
{"formula": "CoRhTiSe4", "space_group": "Cm", "property": "relaxed structure and formation energy", "method": {"name": "r²SCAN", "program": "dft", "known_error": "On compounds other than oxides and halides in our tests, it missed measured formation enthalpies by 0.06 eV per atom and volumes by 1.6% on average. Its competing phases and elements may have used any of our builds. Put on one zero, their energies agreed within 0.13 meV per atom in nine of ten, but about one magnetic run in fifty ended in another state."}, "notes": ["A learned potential took the relaxation's first steps, and DFT finished it. No distortion of lower symmetry was looked for, except any that an order of spins or orbitals brings, so the crystal may be unstable against one.", "The hull is built from a list of measured and predicted phases of these elements, in the same method. Most of those were relaxed by a learned potential and then loosely by DFT, which in a few left the potential's cell as it was.", "In our tests the cohesive energies of 22 transition metals missed by 0.4 eV per atom on average, and a compound carries its elements' errors in proportion.", "A label such as Se1 counts that element's sites, in the structure's order.", "Our list of phases has no other structure of this formula, so none was compared.", "Its gap is called direct or indirect in the zone of the magnetic cell, which is twice as large as the crystal's primitive cell and folds its bands.", "r²SCAN's large moments can open a gap in a chalcogenide or pnictide of Fe, Co or Ni that is really a metal, as FeSe is, though a real gap may also be over twice as wide.", "r²SCAN can choose the wrong magnetic order, or give one to a crystal that really has none.", "r²SCAN puts the magnetic metals Cr, Fe and Co too low in energy beside many of their compounds, so this crystal's energy above the hull may be too high."], "caution": "Some of these results are doubtful; see the notes after them.", "structure": {"cell": {"a": 13.303, "b": 3.647, "c": 6.089, "beta": 117.6}, "sites": [["Co", "2a", 0, 0, 0], ["Rh", "2a", 0.2838, 0, 0.2926], ["Ti", "2a", 0.7711, 0, 0.6916], ["Se", "2a", 0.1369, 0, 0.4398], ["Se", "2a", 0.3861, 0, 0.0287], ["Se", "2a", 0.667, 0, 0.9903], ["Se", "2a", 0.9167, 0, 0.5502]], "relaxed_in": "r²SCAN", "before_relaxation": {"source": "a calculated one from the Open Quantum Materials Database", "space_group": "Cm", "cell": {"a": 12.879, "b": 3.608, "c": 6.141, "beta": 117.04}, "sites": [["Co", "2a", 0, 0, 0], ["Rh", "2a", 0.2778, 0, 0.3078], ["Ti", "2a", 0.7593, 0, 0.6894], ["Se", "2a", 0.1203, 0, 0.4391], ["Se", "2a", 0.3801, 0, 0.0273], ["Se", "2a", 0.6511, 0, 0.9892], ["Se", "2a", 0.9144, 0, 0.5617]]}}, "values": {"formation_energy_eV_per_atom": -0.781, "energy_above_hull_meV_per_atom": 12, "cohesive_energy_eV_per_atom": 4.35, "band_gap_eV": 0.19, "gap_is_direct": false, "least_direct_gap_eV": 0.36, "density_g_per_cm3": 6.67, "volume_Å3_per_atom": 18.7, "magnetic_order": "antiferromagnetic", "kind_of_order_is_decided_in_this_method": false, "net_moment_μB_per_formula_unit": 0.0, "dimensions_of_bonding": 3, "is_polar": true, "nearest_neighbours_Å": {"Co–Se": 2.43, "Ti–Se": 2.46, "Rh–Se": 2.5}, "neighbours": {"Co": "6 Se (3 at 2.43, 1 at 2.44 and 2 at 2.90 Å) and 1 Ti at 2.74 Å [CoSe₆ octahedron, uneven bonds, angles 78 to 97°]", "Rh": "6 Se at 2.50 to 2.55 Å and 2 Ti at 3.10 Å [RhSe₆ octahedron, angles 82 to 103°]", "Ti": "6 Se at 2.46 to 2.75 Å, 1 Co at 2.74 Å and 2 Rh at 3.10 Å [TiSe₆ octahedron, uneven bonds, angles 77 to 104°]", "Se1": "1 Co at 2.44 Å, 1 Rh at 2.50 Å and 2 Ti at 2.52 Å", "Se2": "2 Co at 2.43 Å, 1 Rh at 2.54 Å and 2 Ti at 2.64 Å", "Se3": "2 Rh at 2.55 Å, 1 Ti at 2.75 Å and 2 Co at 2.90 Å", "Se4": "1 Co at 2.43 Å, 1 Ti at 2.46 Å and 2 Rh at 2.52 Å"}, "shortest_distances_of_other_pairs_Å": {"Co–Rh": 3.35, "Co–Co": 3.65, "Rh–Rh": 3.65, "Ti–Ti": 3.65}, "lowest_mixture_of_other_formulas": [{"formula": "CoRh2Se4", "space_group": "Fd-3m", "share_of_atoms": 0.5, "formation_energy_eV_per_atom": -0.474, "structure_is_from": "our own calculations"}, {"formula": "CoTi4Se8", "space_group": "C2/m", "share_of_atoms": 0.464, "formation_energy_eV_per_atom": -1.199, "structure_is_by_analogy": true}, {"formula": "Co", "share_of_atoms": 0.036}], "energy_above_that_mixture_meV_per_atom": 12}, "notes_on_the_results": {"notes": ["The lowest orders lie so close that the rougher and the final runs rank them differently, so the kind of order isn't decided.", "In a separate calculation of its elastic constants at 0 K, a strain lowered the structure's energy, so it came out mechanically unstable. These values are for it undistorted.", "Through its 6 Se, Co shares faces with 1 Rh and 1 Ti, edges with 2 Co, and corners with 6 Rh and 6 Ti. Through its 6 Se, Rh shares a face with 1 Co, edges with 2 Rh and 4 Ti, and corners with 6 Co. Through its 6 Se, Ti shares a face with 1 Co, edges with 4 Rh and 2 Ti, and corners with 6 Co.", "The formation energy is relative to ferromagnetic fcc Co (lower in r²SCAN than its usual form), fcc Rh, ω-Ti (lower in r²SCAN than its usual form) and trigonal Se."]}, "run_times": {"relaxation_and_ground_state": ["The learned potential PET-OMat, first guess at the structure, which DFT may not use (7 atoms): 11 s on 4 vCPUs (Intel Xeon).", "r²SCAN single point, 11 runs: from 13 s (7 atoms, 96 k-points, light settings) to 62 s (7 atoms, 288 k-points, spin-polarised) on 4 vCPUs (AMD EPYC), summing to 6.0 min.", "r²SCAN single point, 12 runs (spin-polarised): from 12 s (7 atoms, 288 k-points, light settings) to 89 s (28 atoms, 120 k-points) on 16 vCPUs (AMD EPYC), summing to 6.0 min.", "r²SCAN relaxation (7 atoms, 324 k-points, spin-polarised, 8 steps): 45 s on 16 vCPUs (AMD EPYC).", "r²SCAN single point with band energies, 3 runs (14 atoms, 240 k-points, spin-polarised): from 38 s (bands at 15 k-points) to 77 s (bands at 148 k-points) on 16 vCPUs (AMD EPYC), summing to 3.0 min.", "Together these used 3.0 vCPU-hours."]}}